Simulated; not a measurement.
{"series": "Ions by the loss of X from SbF2X, in the gas", "what_changes": "the ligand X", "about": "These values are gathered from the members' own records, and the series may have further members that aren't given here. A pair of members is compared in the methods that have both. The methods disagree on it if two put it in opposite orders, each by more than any stated margin, and it's otherwise too close to tell if one is within that margin. Signs are counted likewise. A percentage is null where the mean size is within the margin. Agreement between methods doesn't show that they're right.", "quantities": [{"quantity": "the threshold at 0 K of dissociative attachment, with the electron on what is lost, in eV", "methods_and_checks": ["A threshold is the least energy that an electron has to bring for the parts at rest, with no barrier or resonance calculated, and a negative one means that the step gives out energy. Single points in PySCF, in a triple-zeta basis with diffuse functions (quadruple zeta for CCSD(T)), on ωB97X-D3(BJ) structures, with a shared spin–orbit shift and, unless the value is vertical, zero-point energy. A member may never have been made. Each ion has the lowest form that any start reached. Other isomers weren't searched for, and may lie lower. Thresholds of attachment aren't checked against measurements."], "members": [{"member": "e⁻ + SbHF2 → SbF2 + H⁻ (X = H)", "ωB97M-V": 1.9, "PBE0-D3(BJ)": 2.01, "r²SCAN-D4": 1.95, "B2GP-PLYP-D3(BJ)": 2.1, "CCSD(T)": 2.0}, {"member": "e⁻ + SbF3 → SbF2 + F⁻ (X = F)", "ωB97M-V": 1.6, "PBE0-D3(BJ)": 1.6, "r²SCAN-D4": 1.69, "B2GP-PLYP-D3(BJ)": 1.58, "CCSD(T)": 1.71}, {"member": "e⁻ + SbF2Cl → SbF2 + Cl⁻ (X = Cl)", "ωB97M-V": 0.01, "PBE0-D3(BJ)": 0.09, "r²SCAN-D4": 0.09, "B2GP-PLYP-D3(BJ)": 0.06, "CCSD(T)": 0.1}, {"member": "e⁻ + SbF2Br → SbF2 + Br⁻ (X = Br)", "ωB97M-V": -0.3, "PBE0-D3(BJ)": -0.21, "r²SCAN-D4": -0.21, "B2GP-PLYP-D3(BJ)": -0.23, "CCSD(T)": -0.25}], "agreement": {"margin": 0.05, "all methods": {"on_each_member's_sign": {"agree": 3, "disagree": 0, "too_close_to_tell": 1}, "on_each_pair's_order": {"agree": 6, "disagree": 0}}, "PBE0-D3(BJ) against ωB97M-V": {"on_each_member's_sign": {"agree": 3, "disagree": 0, "too_close_to_tell": 1}, "on_each_pair's_order": {"agree": 6, "disagree": 0}, "mean_difference": 0.07, "mean_absolute_difference_as_percent_of_the_mean_size": 7.3, "mean_absolute_difference_in_changes_between_members_as_percent_of_their_mean_size": 4.2}, "r²SCAN-D4 against ωB97M-V": {"on_each_member's_sign": {"agree": 3, "disagree": 0, "too_close_to_tell": 1}, "on_each_pair's_order": {"agree": 6, "disagree": 0}, "mean_difference": 0.0775, "mean_absolute_difference_as_percent_of_the_mean_size": 8.1, "mean_absolute_difference_in_changes_between_members_as_percent_of_their_mean_size": 1.6}, "B2GP-PLYP-D3(BJ) against ωB97M-V": {"on_each_member's_sign": {"agree": 3, "disagree": 0, "too_close_to_tell": 1}, "on_each_pair's_order": {"agree": 6, "disagree": 0}, "mean_difference": 0.075, "mean_absolute_difference_as_percent_of_the_mean_size": 8.9, "mean_absolute_difference_in_changes_between_members_as_percent_of_their_mean_size": 8.3}, "CCSD(T) against ωB97M-V": {"on_each_member's_sign": {"agree": 3, "disagree": 0, "too_close_to_tell": 1}, "on_each_pair's_order": {"agree": 6, "disagree": 0}, "mean_difference": 0.0875, "mean_absolute_difference_as_percent_of_the_mean_size": 9.2, "mean_absolute_difference_in_changes_between_members_as_percent_of_their_mean_size": 2.3}}}, {"quantity": "the threshold at 0 K of dissociative ionisation, in eV", "methods_and_checks": ["A threshold is the least energy that an electron has to bring for the parts at rest, with no barrier or resonance calculated, and a negative one means that the step gives out energy. Single points in PySCF, in a triple-zeta basis with diffuse functions (quadruple zeta for CCSD(T)), on ωB97X-D3(BJ) structures, with a shared spin–orbit shift and, unless the value is vertical, zero-point energy. A member may never have been made. Each ion has the lowest form that any start reached. Other isomers weren't searched for, and may lie lower. The check that follows covers only the members that are marked as within it. On 16 measured thresholds of dissociative ionisation (of halomethanes, three hydrides and three carbonyls), ωB97M-V is off by a mean of 0.25 eV (2.1%), which passes the limit of 3% that was set beforehand, as do its trends."], "members": [{"member": "e⁻ + SbHF2 → SbF2⁺ + H + 2 e⁻ (X = H)", "ωB97M-V": 11.32, "PBE0-D3(BJ)": 11.3, "r²SCAN-D4": 11.33, "B2GP-PLYP-D3(BJ)": 11.23, "CCSD(T)": 11.31}, {"member": "e⁻ + SbF3 → SbF2⁺ + F + 2 e⁻ (X = F)", "ωB97M-V": 13.59, "PBE0-D3(BJ)": 13.52, "r²SCAN-D4": 13.68, "B2GP-PLYP-D3(BJ)": 13.56, "CCSD(T)": 13.64}, {"member": "e⁻ + SbF2Cl → SbF2⁺ + Cl + 2 e⁻ (X = Cl)", "ωB97M-V": 12.26, "PBE0-D3(BJ)": 12.31, "r²SCAN-D4": 12.37, "B2GP-PLYP-D3(BJ)": 12.19, "CCSD(T)": 12.21}, {"member": "e⁻ + SbF2Br → SbF2⁺ + Br + 2 e⁻ (X = Br)", "ωB97M-V": 11.58, "PBE0-D3(BJ)": 11.76, "r²SCAN-D4": 11.82, "B2GP-PLYP-D3(BJ)": 11.63, "CCSD(T)": 11.6}], "agreement": {"margin": 0.05, "all methods": {"on_each_member's_sign": {"agree": 4, "disagree": 0}, "on_each_pair's_order": {"agree": 6, "disagree": 0}}, "PBE0-D3(BJ) against ωB97M-V": {"on_each_member's_sign": {"agree": 4, "disagree": 0}, "on_each_pair's_order": {"agree": 6, "disagree": 0}, "mean_difference": 0.035, "mean_absolute_difference_as_percent_of_the_mean_size": 0.7, "mean_absolute_difference_in_changes_between_members_as_percent_of_their_mean_size": 10.9}, "r²SCAN-D4 against ωB97M-V": {"on_each_member's_sign": {"agree": 4, "disagree": 0}, "on_each_pair's_order": {"agree": 6, "disagree": 0}, "mean_difference": 0.112, "mean_absolute_difference_as_percent_of_the_mean_size": 0.9, "mean_absolute_difference_in_changes_between_members_as_percent_of_their_mean_size": 9.5}, "B2GP-PLYP-D3(BJ) against ωB97M-V": {"on_each_member's_sign": {"agree": 4, "disagree": 0}, "on_each_pair's_order": {"agree": 6, "disagree": 0}, "mean_difference": -0.035, "mean_absolute_difference_as_percent_of_the_mean_size": 0.5, "mean_absolute_difference_in_changes_between_members_as_percent_of_their_mean_size": 6.1}, "CCSD(T) against ωB97M-V": {"on_each_member's_sign": {"agree": 4, "disagree": 0}, "on_each_pair's_order": {"agree": 6, "disagree": 0}, "mean_difference": 0.0025, "mean_absolute_difference_as_percent_of_the_mean_size": 0.3, "mean_absolute_difference_in_changes_between_members_as_percent_of_their_mean_size": 4.4}}}, {"quantity": "the threshold at 0 K of dissociative attachment, with the electron on what remains, in eV", "methods_and_checks": ["A threshold is the least energy that an electron has to bring for the parts at rest, with no barrier or resonance calculated, and a negative one means that the step gives out energy. Single points in PySCF, in a triple-zeta basis with diffuse functions (quadruple zeta for CCSD(T)), on ωB97X-D3(BJ) structures, with a shared spin–orbit shift and, unless the value is vertical, zero-point energy. A member may never have been made. Each ion has the lowest form that any start reached. Other isomers weren't searched for, and may lie lower. Thresholds of attachment aren't checked against measurements."], "members": [{"member": "e⁻ + SbHF2 → SbF2⁻ + H (X = H)", "ωB97M-V": 1.26, "PBE0-D3(BJ)": 1.26, "r²SCAN-D4": 1.36, "B2GP-PLYP-D3(BJ)": 1.27, "CCSD(T)": 1.32}, {"member": "e⁻ + SbF3 → SbF2⁻ + F (X = F)", "ωB97M-V": 3.52, "PBE0-D3(BJ)": 3.48, "r²SCAN-D4": 3.7, "B2GP-PLYP-D3(BJ)": 3.6, "CCSD(T)": 3.65}, {"member": "e⁻ + SbF2Cl → SbF2⁻ + Cl (X = Cl)", "ωB97M-V": 2.19, "PBE0-D3(BJ)": 2.27, "r²SCAN-D4": 2.39, "B2GP-PLYP-D3(BJ)": 2.23, "CCSD(T)": 2.22}, {"member": "e⁻ + SbF2Br → SbF2⁻ + Br (X = Br)", "ωB97M-V": 1.52, "PBE0-D3(BJ)": 1.72, "r²SCAN-D4": 1.85, "B2GP-PLYP-D3(BJ)": 1.67, "CCSD(T)": 1.61}], "agreement": {"margin": 0.05, "all methods": {"on_each_member's_sign": {"agree": 4, "disagree": 0}, "on_each_pair's_order": {"agree": 6, "disagree": 0}}, "PBE0-D3(BJ) against ωB97M-V": {"on_each_member's_sign": {"agree": 4, "disagree": 0}, "on_each_pair's_order": {"agree": 6, "disagree": 0}, "mean_difference": 0.06, "mean_absolute_difference_as_percent_of_the_mean_size": 3.8, "mean_absolute_difference_in_changes_between_members_as_percent_of_their_mean_size": 10.7}, "r²SCAN-D4 against ωB97M-V": {"on_each_member's_sign": {"agree": 4, "disagree": 0}, "on_each_pair's_order": {"agree": 6, "disagree": 0}, "mean_difference": 0.203, "mean_absolute_difference_as_percent_of_the_mean_size": 9.5, "mean_absolute_difference_in_changes_between_members_as_percent_of_their_mean_size": 9.5}, "B2GP-PLYP-D3(BJ) against ωB97M-V": {"on_each_member's_sign": {"agree": 4, "disagree": 0}, "on_each_pair's_order": {"agree": 6, "disagree": 0}, "mean_difference": 0.07, "mean_absolute_difference_as_percent_of_the_mean_size": 3.3, "mean_absolute_difference_in_changes_between_members_as_percent_of_their_mean_size": 6.2}, "CCSD(T) against ωB97M-V": {"on_each_member's_sign": {"agree": 4, "disagree": 0}, "on_each_pair's_order": {"agree": 6, "disagree": 0}, "mean_difference": 0.0775, "mean_absolute_difference_as_percent_of_the_mean_size": 3.7, "mean_absolute_difference_in_changes_between_members_as_percent_of_their_mean_size": 4.4}}}]}